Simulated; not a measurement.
{"formula": "Zn2Si2SbAs3", "space_group": "C2", "property": "point defect", "of": {"defect": "O on As's site", "site": ["As", "4c", 0.2499, 0.2658, 0.7359]}, "method": {"name": "r²SCAN supercell at one k-point, searched from several starting structures in PBEsol, corrected for its size, and set against HSE06's band edges", "program": "VASP 6.6.1, with our DFT code for the band edges and the permittivity, and pydefect 0.10.1 for the correction"}, "notes": ["Charges from +1 to −1 were calculated, in a supercell of 48 atoms whose images lie 10.6 Å apart. There, at one mean-value k-point, away from Γ, VASP relaxed twelve defect structures with PBEsol, and then, with r²SCAN, the best at each charge that the defect held. A relaxation stops, often at its first step in the second functional, once it is predicted to gain under 4 meV more in the first or 8 meV in the second, and that gain is counted. One that runs out of steps may have up to 50 meV left. The size correction (after Kumagai and Oba) uses a static permittivity of 13.1 to 13.9 by axis. Of two sites it is on the one that is lowest at a charge of +1, by 0.14 eV in PBEsol. Its other charges were started only there, and on another site its levels may differ.", "O₂ is taken as no richer than at 1000 K and 1 bar, and all else is at 0 K.", "Only the nearest neighbours are listed, so longer bonds may be left out."], "caution": "Some of these results are doubtful; see the notes after them.", "structure": {"cell": {"a": 12.498, "b": 5.71, "c": 5.738, "beta": 116.67}, "sites": [["Zn", "4c", 0.1306, 0, 0.8673], ["Si", "4c", 0.1291, 0.5255, 0.3906], ["Sb", "2a", 0, 0.2702, 0], ["As", "2b", 0, 0.755, 0.5], ["As", "4c", 0.2499, 0.2658, 0.7359]], "relaxed_in": "r²SCAN", "starting_structure": "a calculated one, made by putting other elements into a structure from the Materials Project or the Crystallography Open Database and relaxing it with the learned potential PET-OMat"}, "values": {"host_band_gap_eV": 1.38, "stable_charges": [1, -1], "transition_levels": [{"charges": "+1/-1", "above_valence_band_eV": 0.81, "below_conduction_band_eV": 0.57}], "formation_energy_with_fermi_level_at_valence_band_top_eV": {"+1": 1.71, "0": 2.79, "-1": 3.33}, "formation_energy_with_fermi_level_in_mid_gap_eV": 2.4, "growth_for_these_energies": {"favours_the_defect": "most", "chemical_potentials_from_elements_at_0_K_eV": {"O": -4.53, "As": -0.56}, "in_equilibrium_with": ["the phases into which the crystal would decompose, in its place", "elemental Zn", "solid ZnSiAs₂ from the Materials Project", "solid SiO₂ from the Materials Project"]}, "capture_of_a_carrier": {"charge_before": 0, "captures": "electron", "zero_phonon_line_eV": 0.84, "relaxation_energy_eV": 0.19, "mean_phonon_energy_meV": 23, "huang_rhys_factor": 8.2, "classical_barrier_to_nonradiative_capture_eV": 0.57, "emission_peak_if_radiative_eV": 0.65, "emission_width_at_300_K_eV": 0.24}}, "ground_state": {"method": "r²SCAN", "program": "our DFT code", "energy_above_hull_meV_per_atom": 32, "magnetic_order": "none"}, "notes_on_the_results": {"notes": ["Aligned by the mean electrostatic potential, HSE06's valence-band top lies 0.21 eV below r²SCAN's, and its conduction-band bottom 0.15 eV above r²SCAN's, whose gap is 1.02 eV with the supercell's settings. These values leave out spin–orbit coupling, which narrows the ground state's gap by 0.09 eV. Unless it is said below, a deep level stays put while those edges move, so its depth changes by that edge's shift.", "The level (+1/−1) takes more than one electron at once (negative U), and there the charge 0 lies 0.27 eV higher.", "At a charge of +1, it has 2 Si at 1.70 Å, where As had 2 Si at 2.39 Å and 2 Zn at 2.48 Å (of which 2 Zn are now 3.69 Å away), and lies 1.0 Å off the site. At a charge of −1, it has 2 Si at 1.67 to 1.70 Å, where As had 2 Si at 2.39 Å and 2 Zn at 2.48 Å (of which 2 Zn are now 3.29 to 3.54 Å away), and lies 1.0 Å off the site, and one Si atom has moved 1.4 Å towards the defect's site.", "These energies put the crystal 32 meV per atom above its competing phases of other formulas, so it is taken as level with them, which narrows the chemical potentials' range or fixes them.", "At a charge of 0 the defect can capture an electron from the conduction-band bottom, which frees 0.84 eV. The atoms then move, by 3.6 amu^½ Å in mass-weighted distance, and give 0.19 eV to phonons, so the emission peaks at 0.65 eV. By the forces that set off that motion, the phonons' mean energy is 23 meV, and so the Huang–Rhys factor is 8.2. That makes the band 0.15 eV wide at half its height in the cold, and 0.24 eV at 300 K. The two states' parabolas cross 0.57 eV up, which is the classical barrier to capture without light. Any error in HSE06's gap passes into these energies. This capture is at the level (0/−1), 0.54 eV above the valence-band top and 0.84 eV below the conduction-band bottom. That isn't among the levels above, since the state at a charge of 0 misses being stable by 0.27 eV where it comes nearest. In that state, with one unpaired electron and 48% of the atoms' spin on one As and one Sb, it has 2 Si at 1.68 Å, where As had 2 Si at 2.39 Å and 2 Zn at 2.48 Å (of which 2 Zn are now 3.33 to 3.51 Å away), and lies 1.0 Å off the site, and one Si atom has moved 1.5 Å towards the defect's site. Stiff modes rule the phonons' mean energy, so the Huang–Rhys factor is a lower bound. In our tests in GaN, this method's emission peaks were 0.15 to 0.9 eV too low.", "The remaining notes are on the crystal's structure and ground state.", "Without spin–orbit coupling, a narrow gap in r²SCAN of a compound of Sb, Te, Hg or Tl can be too wide as well as too narrow."], "on_the_method": {"known_error": "Twenty donors' levels were 0.15 eV from measured ones on average, but the seven deeper than 0.1 eV were 0.4 off and the worst 1.4; formation energies were 0.5 eV off for Schottky and Frenkel pairs, nearly all in halides, and a like calculation of neutral oxygen vacancies was 0.8 eV off."}}, "run_times": {"this_property": ["Our DFT code, r²SCAN single point (8 atoms, 48 k-points): 6 s on 4 vCPUs (AMD EPYC 9R45).", "Our DFT code, HSE06 single point with band energies (8 atoms, 75 k-points, bands at 2 k-points): 1.7 min on 16 vCPUs (AMD EPYC).", "Our DFT code, r²SCAN single point with band energies (8 atoms, 5×5×5 k-mesh, bands at 4 k-points): 13 s on 4 vCPUs (Intel Xeon 6975P-C).", "Our DFT code, r²SCAN DFPT Γ-point phonons, permittivity and Born charges with their ground state (8 atoms, 128 k-points, 432-point k-mesh for the density and further k-points of its own for the field's response): 4.8 min on 16 vCPUs (AMD EPYC).", "pydefect, finite-size charge corrections, 13 runs: 2 to 4 s each on 4 vCPUs (AMD EPYC), summing to 35 s.", "Its runs, timed or not, include those on the perfect crystal, and any on an element, but not those behind its hull of competing phases."]}}